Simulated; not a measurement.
{"material": "amorphous Ga₂O₃", "defect": "interstitial Ag", "method": "These results are calculated by density functional theory, in the hybrid HSE06 unless a key names another functional. The film is modelled by 6 periodic cells, with no surface, which were chosen from 8 for a low energy and a wide gap. First the learned potential PET-MAD-S 1.6 quenched them from the melt at about 50 K/ps, with springs to keep hot anions from pairing. r²SCAN then aged each by keeping whichever of over 100 local disturbances lowered it, and r²SCAN+rVV10 relaxed it to zero stress. Plain r²SCAN then relaxed its atoms once more. Each site is a random hollow of a cell. The film only relaxes about the defect, and isn't melted or annealed with it, so an impurity that was there during growth may be bonded otherwise. The search can move the defect by a bond or more, and to another place at each charge. Our plane-wave PAW DFT code relaxed each charge at fixed volume and spin, first in r²SCAN (500 eV) from distorted starts and from the neighbouring charges' structures, and then in HSE06 (450 eV) from the best of those, and at some sites also from the bond that two holes make in the cell with nothing added, at the k-point (¼, ¼, ¼), with Γ too for the band edges. Spin–orbit coupling and zero-point motion are left out. Charged cells have Kumagai and Oba's correction, and vertical levels that of Gake et al., both in our own code, with the film's dielectric constants from perturbation theory in r²SCAN, at Γ in one to three of its cells. A carrier that is trapped away from the defect gets a point charge of its own, even in a neutral cell. Where such a neutral has one pair and no spin, the defect's point charge is shifted by the dipole of the ions' moves. With a distant carrier the correction is rough, and can be off by more than the error stated below.", "known_error": "In our tests, mostly on vacancies, H and main-group guests in oxides and nitrides, a site's thermodynamic level in HSE06 moved by 0.05 eV in VASP at the same structures (root mean square), by 0.2 in a cell four times as large, and by 0.2 with 60% more starts, which moved a mean of six sites by 0.1. Most hardly moved, and a few by 1 eV or more. Those starts moved HSE06's vertical levels by 0.4 eV, and formation energies in both HSE06 and r²SCAN by 0.2, apart from two sites in Si₃N₄. Where we compared them, HSE06's gaps of such cells lay from about 1.5 eV under measured ones (SiO₂ and AlN) to about 1 over (Nb₂O₅), so whether a level near an edge is in a real film's gap isn't settled.", "check_against_measurements": "In HSE06, eleven vertical levels in amorphous oxides were 0.9 eV from measured absorption, photoemission and detrapping energies (root mean square), which misses our bar of 0.6, though an absorption also has the attraction that these leave out. The error in a change was 1.2 eV, against 2.1 for predicting none. HSE06's thermodynamic levels in two silicate glasses failed against redox potentials in melts: under 80% of pairs were in order, and changes were worse than predicting none. A melt compensates each charge and these cells don't, and the errors follow the defect's charge, by about 1 eV for each unit.", "definitions": "A level is the Fermi level at which two relaxed charges are equal in energy, whatever barrier lies between them. A vertical level keeps the atoms of its first charge, and has no attraction between electron and hole. Each method's edges are its own highest filled and lowest empty levels of the same cell with nothing added. They can be tail states, and they and the film's own traps can lie on the miscoordinated atoms that a fast quench leaves. U is the level at which a charge gains an electron less that at which it loses one. It is given only at sites where every carrier is on or beside the defect, and the spin on the Ag changes in both steps with no bond between anions made or broken, so its mean needn't be the difference of the mean levels. A carrier counts as spread if under about half of it lies in a sphere of 15 atoms' volume. So small a cell can't hold a shallow, hydrogen-like state. A state with no unpaired electron is spin-restricted. Each method has its own state of each charge, which is the lowest that it found before any correction, except that one with a spread carrier has to be 0.7 eV lower to count, and one with a carrier trapped elsewhere 0.5 eV. Charges that weren't tried can be lower, as the film itself can trap further carriers. A bond is any contact within 0.45 Å of the covalent radii's sum that no third atom bridges at over 80°. But two cations, or two anions, that have two N or O neighbours in common count as bonded only if they share a filled orbital near the gap. Formation energies have the Fermi level at the method's own valence edge, and exchange atoms with fcc Ag. They leave out what the glass itself gained, where undoing the defect shows a gain. If the Ag held all the change, its formal valence would be the charge.", "charges_tried": ["+3", "+2", "+1", "0", "−1"], "sites": 6, "levels": [{"charges": "+3/+2", "above_valence_edge_in_hse06_ev": null, "below_conduction_edge_in_hse06_ev": null, "above_valence_edge_by_site_in_hse06_ev": [0.82, null, 0.94, 1.37, 1.12, 0.41], "above_valence_edge_where_all_carriers_are_on_or_beside_the_defect_in_hse06_ev": {"mean": 0.89, "standard_deviation": 0.39, "sites": 4}, "above_valence_edge_in_r2scan_ev": null, "notes_on_hse06": ["At 1 of the 6 sites the spin changes on the atoms beside the Ag, and hardly on the Ag itself.", "At 1 of the 6 sites there is no value, as our model of point charges can't reliably place the carriers of charge +3.", "At 1 of the 6 sites a carrier lies mainly on the film's atoms beyond the defect's first neighbours at charge +3, in a trap that the film has anyway or that the defect made."]}, {"charges": "+2/+1", "above_valence_edge_in_hse06_ev": {"mean": 0.83, "standard_deviation": 0.35, "sites": 6}, "below_conduction_edge_in_hse06_ev": {"mean": 2.92, "standard_deviation": 0.35, "sites": 6}, "above_valence_edge_by_site_in_hse06_ev": [0.69, 0.31, 1.39, 0.93, 0.86, 0.78], "above_valence_edge_in_r2scan_ev": {"mean": 0.21, "standard_deviation": 0.35, "sites": 6}, "notes_on_hse06": ["At 1 of the 6 sites the spin changes on the atoms beside the Ag, and hardly on the Ag itself."]}, {"charges": "+1/0", "above_valence_edge_in_hse06_ev": {"mean": 3.95, "sites": 1}, "below_conduction_edge_in_hse06_ev": {"mean": -0.16, "sites": 1}, "above_valence_edge_by_site_in_hse06_ev": [null, null, 3.95, null, null, null], "above_valence_edge_in_r2scan_ev": {"mean": 2.95, "sites": 1}, "notes_on_hse06": ["At 5 of the 6 sites there is no value, as a carrier is spread over the cell at charge 0.", "At 1 of the 6 sites it lies above the conduction edge, so charge 0 is at best metastable."]}, {"charges": "0/−1", "above_valence_edge_in_hse06_ev": {"mean": 2.74, "sites": 1}, "below_conduction_edge_in_hse06_ev": {"mean": 1.05, "sites": 1}, "above_valence_edge_by_site_in_hse06_ev": [null, null, 2.74, null, null, null], "above_valence_edge_in_r2scan_ev": {"mean": 1.93, "sites": 1}, "notes_on_hse06": ["At 3 of the 6 sites there is no value, as a carrier is spread over the cell at charge 0 and −1.", "At 2 of the 6 sites there is no value, as a carrier is spread over the cell at charge 0."]}, {"charges": "+3/+1", "above_valence_edge_in_hse06_ev": null, "below_conduction_edge_in_hse06_ev": null, "above_valence_edge_by_site_in_hse06_ev": [0.76, null, 1.16, 1.15, 0.99, 0.59], "above_valence_edge_where_all_carriers_are_on_or_beside_the_defect_in_hse06_ev": {"mean": 0.92, "standard_deviation": 0.29, "sites": 4}, "above_valence_edge_in_r2scan_ev": null, "notes_on_hse06": ["At 1 of the 6 sites there is no value, as our model of point charges can't reliably place the carriers of charge +3.", "At 1 of the 6 sites a carrier lies mainly on the film's atoms beyond the defect's first neighbours at charge +3, in a trap that the film has anyway or that the defect made."]}, {"charges": "+1/−1", "above_valence_edge_in_hse06_ev": {"mean": 3.72, "standard_deviation": 0.35, "sites": 3}, "below_conduction_edge_in_hse06_ev": {"mean": 0.01, "standard_deviation": 0.41, "sites": 3}, "above_valence_edge_by_site_in_hse06_ev": [null, 3.79, 3.34, 4.03, null, null], "above_valence_edge_in_r2scan_ev": {"mean": 2.8, "standard_deviation": 0.34, "sites": 3}, "notes_on_hse06": ["At 3 of the 6 sites there is no value, as a carrier is spread over the cell at charge −1.", "At 2 of the 6 sites it lies above the conduction edge, so charge −1 is at best metastable."]}], "vertical_levels": [{"from_charge": "+3", "to_charge": "+2", "above_valence_edge_in_hse06_ev": {"mean": 2.14, "standard_deviation": 0.22, "sites": 2}, "below_conduction_edge_in_hse06_ev": {"mean": 1.6, "standard_deviation": 0.15, "sites": 2}, "above_valence_edge_by_site_in_hse06_ev": [null, null, 2.29, null, null, 1.98], "notes_on_hse06": ["At 4 of the 6 sites there is no value, as a carrier lay away from the defect, the orbital nearest the gap wasn't the defect's, the changed state wasn't found on it, a calculation failed, or a relaxed state is in doubt. Any mean leaves such sites out."]}, {"from_charge": "+2", "to_charge": "+3", "above_valence_edge_in_hse06_ev": {"mean": -0.54, "standard_deviation": 0.38, "sites": 2}, "below_conduction_edge_in_hse06_ev": {"mean": 4.27, "standard_deviation": 0.29, "sites": 2}, "above_valence_edge_by_site_in_hse06_ev": [null, null, -0.28, -0.81, null, null], "notes_on_hse06": ["At 4 of the 6 sites there is no value, as a carrier lay away from the defect, the orbital nearest the gap wasn't the defect's, the changed state wasn't found on it, a calculation failed, or a relaxed state is in doubt. Any mean leaves such sites out.", "At 2 of the 6 sites it lies within the valence band."]}, {"from_charge": "+2", "to_charge": "+1", "above_valence_edge_in_hse06_ev": {"mean": 2.33, "standard_deviation": 0.49, "sites": 6}, "below_conduction_edge_in_hse06_ev": {"mean": 1.42, "standard_deviation": 0.47, "sites": 6}, "above_valence_edge_by_site_in_hse06_ev": [2.32, 1.66, 3.18, 2.39, 2.15, 2.26]}, {"from_charge": "+1", "to_charge": "+2", "above_valence_edge_in_hse06_ev": {"mean": -0.45, "standard_deviation": 0.06, "sites": 5}, "below_conduction_edge_in_hse06_ev": {"mean": 4.21, "standard_deviation": 0.12, "sites": 5}, "above_valence_edge_by_site_in_hse06_ev": [-0.46, null, -0.44, -0.36, -0.53, -0.47], "notes_on_hse06": ["At 5 of the 6 sites it lies within the valence band.", "At 1 of the 6 sites there is no value, as a carrier lay away from the defect, the orbital nearest the gap wasn't the defect's, the changed state wasn't found on it, or a calculation failed. Any mean leaves such sites out."]}, {"from_charge": "0", "to_charge": "+1", "above_valence_edge_in_hse06_ev": {"mean": 1.89, "sites": 1}, "below_conduction_edge_in_hse06_ev": {"mean": 1.9, "sites": 1}, "above_valence_edge_by_site_in_hse06_ev": [null, null, 1.89, null, null, null], "notes_on_hse06": ["At 5 of the 6 sites there is no value, as a carrier lay away from the defect, the orbital nearest the gap wasn't the defect's, the changed state wasn't found on it, or a calculation failed. Any mean leaves such sites out."]}, {"from_charge": "0", "to_charge": "−1", "above_valence_edge_in_hse06_ev": {"mean": 4.02, "sites": 1}, "below_conduction_edge_in_hse06_ev": {"mean": -0.23, "sites": 1}, "above_valence_edge_by_site_in_hse06_ev": [null, null, 4.02, null, null, null], "notes_on_hse06": ["At 5 of the 6 sites there is no value, as a carrier lay away from the defect, the orbital nearest the gap wasn't the defect's, the changed state wasn't found on it, or a calculation failed. Any mean leaves such sites out.", "At 1 of the 6 sites it lies within the conduction band."]}, {"from_charge": "−1", "to_charge": "0", "above_valence_edge_in_hse06_ev": {"mean": 2.03, "standard_deviation": 0.88, "sites": 3}, "below_conduction_edge_in_hse06_ev": {"mean": 1.7, "standard_deviation": 0.94, "sites": 3}, "above_valence_edge_by_site_in_hse06_ev": [null, 2.27, 1.06, 2.77, null, null], "notes_on_hse06": ["At 3 of the 6 sites there is no value, as a carrier lay away from the defect, the orbital nearest the gap wasn't the defect's, the changed state wasn't found on it, or a calculation failed. Any mean leaves such sites out."]}], "u_by_charge_in_hse06_ev": {"+2": {"mean": 0.4, "standard_deviation": 0.06, "sites": 2}, "+1": {"mean": 2.56, "sites": 1}, "0": {"mean": -1.21, "sites": 1}}, "states_in_hse06": [{"charge": "+3", "sites_by_where_its_carriers_lie": {"on or beside the defect": 4, "some trapped elsewhere in the film": 2}, "sites_where_it_is_the_lowest_of_the_charges_tried_somewhere_in_the_gap": 5, "sites_where_the_lowest_charge_is_unknown_as_one_has_no_energy": 1, "sites_by_unpaired_electrons": {"0": 6}, "sites_with_a_new_bond_between_anions": {"O–O": 4}, "the_guests_spin_and_bonds_are_of": "the 4 of these sites with no carrier elsewhere", "bonds_of_the_added_Ag": {"O": {"mean_number": 3.8, "mean_length_angstrom": 2.16}, "Ga": {"mean_number": 0.5, "mean_length_angstrom": 2.82}}, "formation_energy_in_r2scan_ev": null}, {"charge": "+2", "sites_by_where_its_carriers_lie": {"on or beside the defect": 6}, "sites_where_it_is_the_lowest_of_the_charges_tried_somewhere_in_the_gap": 2, "sites_where_the_lowest_charge_is_unknown_as_one_has_no_energy": 1, "sites_by_unpaired_electrons": {"1": 6}, "sites_by_element_with_most_spin": {"Ag": 5, "O": 1}, "spin_on_the_added_Ag_where_the_state_has_unpaired_electrons": {"mean": 0.39, "standard_deviation": 0.19, "sites": 6}, "bonds_of_the_added_Ag": {"O": {"mean_number": 4.2, "mean_length_angstrom": 2.23}, "Ga": {"mean_number": 0.3, "mean_length_angstrom": 2.75}}, "formation_energy_in_r2scan_ev": {"mean": -0.55, "standard_deviation": 0.92, "sites": 6}}, {"charge": "+1", "sites_by_where_its_carriers_lie": {"on or beside the defect": 6}, "sites_where_it_is_the_lowest_of_the_charges_tried_somewhere_in_the_gap": 5, "sites_where_the_lowest_charge_is_unknown_as_one_has_no_energy": 1, "sites_by_unpaired_electrons": {"0": 6}, "bonds_of_the_added_Ag": {"O": {"mean_number": 3.5, "mean_length_angstrom": 2.35}, "Ga": {"mean_number": 0.8, "mean_length_angstrom": 2.77}}, "formation_energy_in_r2scan_ev": {"mean": -0.34, "standard_deviation": 1.14, "sites": 6}}, {"charge": "0", "sites_by_where_its_carriers_lie": {"some spread over the cell": 5, "on or beside the defect": 1}, "sites_where_it_is_the_lowest_of_the_charges_tried_somewhere_in_the_gap": 0, "sites_where_the_lowest_charge_is_unknown_as_one_has_no_energy": 1, "sites_by_unpaired_electrons": {"1": 1}, "sites_by_element_with_most_spin": {"Ag": 1}, "spin_on_the_added_Ag_where_the_state_has_unpaired_electrons": {"mean": 0.25, "sites": 1}, "bonds_of_the_added_Ag": {"O": {"mean_number": 3.0, "mean_length_angstrom": 2.37}, "Ga": {"mean_number": 1.0, "mean_length_angstrom": 2.44}}, "formation_energy_in_r2scan_ev": {"mean": 3.95, "sites": 1}}, {"charge": "−1", "sites_by_where_its_carriers_lie": {"some spread over the cell": 3, "on or beside the defect": 3}, "sites_where_it_is_the_lowest_of_the_charges_tried_somewhere_in_the_gap": 1, "sites_where_the_lowest_charge_is_unknown_as_one_has_no_energy": 1, "sites_by_unpaired_electrons": {"0": 3}, "bonds_of_the_added_Ag": {"Ga": {"mean_number": 2.7, "mean_length_angstrom": 2.62}, "O": {"mean_number": 2.0, "mean_length_angstrom": 2.33}}, "formation_energy_in_r2scan_ev": {"mean": 5.93, "standard_deviation": 1.37, "sites": 3}}], "film": {"cells": 6, "atoms_in_a_cell": {"Ga": 42, "O": 63}, "atoms_of_all_its_cells_by_number_of_bonds_in_r2scan": {"Ga": {"4": 111, "5": 120, "6": 21}, "O": {"2": 10, "3": 322, "4": 46}}, "density_in_r2scan_rvv10_g_per_cm3": 5.35, "static_dielectric_constant_in_r2scan": 11.3, "electronic_dielectric_constant_in_r2scan": 3.55, "gap_in_hse06_ev": 3.75, "gap_in_r2scan_ev": 2.55, "cells_found_to_trap_one_hole_stably_with_nothing_added_in_hse06": "6 of 6", "level_of_that_hole_above_valence_edge_in_hse06_ev": {"mean": 0.84, "standard_deviation": 0.19, "sites": 6}, "cells_found_to_trap_one_electron_stably_with_nothing_added_in_hse06": "0 of 6"}, "run_times": ["a batch of r²SCAN relaxations in our DFT code, 159 runs (105 to 106 atoms): 14 to 912 s each on 16 vCPUs (AMD EPYC, Intel Xeon).", "a batch of r²SCAN single points in our DFT code, 6 runs (105 atoms): 9 to 13 s each on 16 vCPUs (AMD EPYC).", "a batch of HSE06 relaxations in our DFT code, 46 runs (105 to 106 atoms): 66 to 762 s each on 16 vCPUs (AMD EPYC, Intel Xeon).", "a batch of HSE06 single points in our DFT code, 12 runs (105 to 106 atoms): 29 to 1,056 s each on 16 vCPUs (AMD EPYC).", "a further HSE06 relaxation in our DFT code, 6 runs (106 atoms): 127 to 496 s each on 16 vCPUs (Intel Xeon).", "a further r²SCAN relaxation in our DFT code, 4 runs (106 atoms): 22 to 55 s each on 16 vCPUs (Intel Xeon)."]}